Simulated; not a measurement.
{"formula": "MnPd3Ag", "space_group": "P2_1/m", "property": "magnetic ground state among collinear orders", "method": {"name": "r²SCAN", "program": "dft", "known_error": "On metals of V to Ni other than oxides and halides in our tests, it told rightly whether a magnet has a net moment or is an antiferromagnet in 82 of 96, made strong magnets' net moments 14% too large on average, and gave moments to 13 of 22 that have no magnetic order. Its competing phases and elements may have used any of our builds. Put on one zero, their energies agreed within 0.13 meV per atom in nine of ten, but about one magnetic run in fifty ended in another state."}, "notes": ["The moments are spins alone, and a site's is that within a sphere whose radius is about 0.4 of its atom's shortest bond.", "A label such as Pd1 counts that element's sites, in the structure's order.", "Plain r²SCAN's moments in the antiferromagnetic metals that we tested were about right where the measured ones are large, but 1 to 2 μB too high where those are about 2 μB or less. Plain r²SCAN also gives moments, small or large, to many metals that have no magnetic order."], "caution": "Some of these results are doubtful; see the notes after them.", "values": {"magnetic_order": "antiferromagnetic", "kind_of_order_is_decided_in_this_method": true, "net_moment_μB_per_formula_unit": 0.0, "site_moments_μB": {"Mn": [4.24, -4.24], "Pd1": [0.03, -0.03], "Pd2": [0.09, -0.09], "Pd3": [0.05, -0.05]}, "list_of_orders": [{"order": "the ground state's order (spins opposed in none of the Mn–Mn pairs at 3.87 Å, all at 4.80 Å and all at 4.94 Å)", "energy_meV_per_magnetic_atom": -37}, {"order": "spins opposed in all of the Mn–Mn pairs at 3.87 Å, all at 4.80 Å and all at 4.94 Å", "energy_meV_per_magnetic_atom": -35}, {"order": "spins opposed in 1/4 of the Mn–Mn pairs at 3.87 Å, 3/4 at 4.80 Å and 3/4 at 4.94 Å", "energy_meV_per_magnetic_atom": -34}, {"order": "spins opposed in half of the Mn–Mn pairs at 3.87 Å, half at 4.80 Å and half at 4.94 Å", "energy_meV_per_magnetic_atom": -34}, {"order": "parallel spins", "energy_meV_per_magnetic_atom": 0}]}, "structure": {"cell": {"a": 4.853, "b": 4.542, "c": 7.39, "beta": 109.11}, "sites": [["Mn", "2e", 0.2378, 0.25, 0.3074], ["Pd", "2e", 0.0299, 0.25, 0.8991], ["Pd", "2e", 0.4338, 0.25, 0.695], ["Pd", "2e", 0.8347, 0.25, 0.4986], ["Ag", "2e", 0.634, 0.25, 0.1007]], "relaxed_in": "r²SCAN", "starting_structure": "a calculated one from the Alexandria database"}, "ground_state": {"method": "r²SCAN", "program": "dft", "energy_above_hull_meV_per_atom": 43}, "notes_on_the_results": {"notes": ["By their coarse meshes of k-points, the list's energies can be several meV off.", "Spins are parallel out to 4.54 Å, and opposed in all of the Mn–Mn pairs at 4.78 Å and in all at 4.85 Å. The spins form (100) layers 2.2 to 2.4 Å apart, two up and two down.", "This is the lowest state found from 14 collinear starts. The list's distances and energies, per Mn, are from rougher runs with fewer k-points, on the structure relaxed from parallel spins. With the two compared states relaxed and with the full k-points, this state lies 37 meV per Mn below parallel spins. The list leaves out further states, from −32 up.", "By our own fit to the orders' energies, the couplings compete. So a non-collinear order, which this search leaves out, may be lower."]}}